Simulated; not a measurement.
{"series": "CCHCHC* + O* → CCHCC* + OH*, on the clean faces of conductors", "what_changes": "the face", "about": "These values are gathered from the members' own records, and the series may have further members that aren't given here. A pair of members is compared in the methods that have both. The methods disagree on it if two put it in opposite orders, each by more than any stated margin, and it's otherwise too close to tell if one is within that margin. Signs are counted likewise. A percentage is null where the mean size is within the margin. Agreement between methods doesn't show that they're right.", "quantities": [{"quantity": "the reaction's energy, in eV", "methods_and_checks": ["Plane-wave PAW DFT. rev-vdW-DF2 made the structures and vibrations, from starts that learned potentials proposed, and r²SCAN+rVV10, optB88-vdW and RPBE are single points on those structures. optB88-vdW is close kin to rev-vdW-DF2, so their agreement shows little, and RPBE has no dispersion, so it binds large fragments too weakly. A star marks what is adsorbed. Each fragment is alone in its cell on a clean face, where a film that grows is crowded and rough. Energies are electronic, with no zero-point energy unless they say so. Against 9 binding energies of H, O and small molecules on Ru, Rh and Ir, derived from measurements, the mean absolute error was 0.33 eV (29% of the mean size) in rev-vdW-DF2, 0.49 (43%) in r²SCAN+rVV10, 0.33 (29%) in optB88-vdW and 0.29 (25%) in RPBE. In rev-vdW-DF2, all of them were too strong. RPBE's error is mostly that of NH₃ and two alkanes, which it binds too weakly or not at all. In rev-vdW-DF2, 7 differences between them of over 0.2 eV (0.61 on average) were 25% off, and 100% had the right sign. So rev-vdW-DF2 missed our pass mark (0.2 eV and 25%, with differences under 50% off and 85% right in sign). Trends between faces are barely tested. No measured case had a halogen, a precursor or a large ligand, or was on Mo or a compound."], "members": [{"member": "Co(0001)", "note": "CCHCHC* changes the cell's moment by -4.0 μB in rev-vdW-DF2, but by -1.8 in r²SCAN+rVV10, so their magnetic states may differ. CCHCC* changes the cell's moment by -3.0 μB in rev-vdW-DF2, but by -1.0 in r²SCAN+rVV10, so their magnetic states may differ.", "rev-vdW-DF2": 0.69, "r²SCAN+rVV10": 0.12, "optB88-vdW": 0.74, "RPBE": 0.68}, {"member": "Mo(110)", "rev-vdW-DF2": 1.1, "r²SCAN+rVV10": 1.12, "optB88-vdW": 1.17, "RPBE": 1.18}, {"member": "Rh(211)", "rev-vdW-DF2": 0.46, "r²SCAN+rVV10": 0.45, "optB88-vdW": 0.57, "RPBE": 0.58}, {"member": "W(110)", "rev-vdW-DF2": 1.26, "r²SCAN+rVV10": 1.3, "optB88-vdW": 1.32, "RPBE": 1.34}], "agreement": {"margin": 0.05, "all methods but RPBE": {"on_each_member's_sign": {"agree": 4, "disagree": 0}, "on_each_pair's_order": {"agree": 5, "disagree": 1}}, "all methods": {"on_each_member's_sign": {"agree": 4, "disagree": 0}, "on_each_pair's_order": {"agree": 5, "disagree": 1}}, "r²SCAN+rVV10 against rev-vdW-DF2": {"on_each_member's_sign": {"agree": 4, "disagree": 0}, "on_each_pair's_order": {"agree": 5, "disagree": 1}, "mean_difference": -0.13, "mean_absolute_difference_as_percent_of_the_mean_size": 18.2, "mean_absolute_difference_in_changes_between_members_as_percent_of_their_mean_size": 66.2}, "optB88-vdW against rev-vdW-DF2": {"on_each_member's_sign": {"agree": 4, "disagree": 0}, "on_each_pair's_order": {"agree": 6, "disagree": 0}, "mean_difference": 0.0725, "mean_absolute_difference_as_percent_of_the_mean_size": 8.3, "mean_absolute_difference_in_changes_between_members_as_percent_of_their_mean_size": 6.8}, "RPBE against rev-vdW-DF2": {"on_each_member's_sign": {"agree": 4, "disagree": 0}, "on_each_pair's_order": {"agree": 6, "disagree": 0}, "mean_difference": 0.0675, "mean_absolute_difference_as_percent_of_the_mean_size": 8.3, "mean_absolute_difference_in_changes_between_members_as_percent_of_their_mean_size": 13.9}}}, {"quantity": "the barrier, as the rise from the reactants to the highest of them, the top and the products, in eV", "methods_and_checks": ["Plane-wave PAW DFT. rev-vdW-DF2 made the structures and vibrations, from starts that learned potentials proposed, and r²SCAN+rVV10, optB88-vdW and RPBE are single points on those structures. optB88-vdW is close kin to rev-vdW-DF2, so their agreement shows little, and RPBE has no dispersion, so it binds large fragments too weakly. A star marks what is adsorbed. Each fragment is alone in its cell on a clean face, where a film that grows is crowded and rough. Energies are electronic, with no zero-point energy unless they say so. Against 15 barriers of small molecules on Ru, Rh, Ir and NiAl, derived from measurements (three are those of functionals that match molecular beams, one of them RPBE), the mean absolute error was 0.41 eV (46% of the mean size) in rev-vdW-DF2, 0.50 (55%) in r²SCAN+rVV10, 0.35 (39%) in optB88-vdW and 0.16 (18%) in RPBE. On average rev-vdW-DF2 put the 7 from the gas 0.56 eV (77%) too low, the 5 splittings on the surface 0.29 eV (31%) too low and the 3 recombinations 0.28 eV (22%) too high. In rev-vdW-DF2, 29 differences between them of over 0.2 eV (0.87 on average) were 58% off, and 86% had the right sign. So rev-vdW-DF2 missed our pass mark (0.2 eV and 25%, with differences under 50% off and 85% right in sign). RPBE met it. Trends between faces are barely tested. No measured case had a halogen, a precursor or a large ligand, or was on Mo or a silicide."], "members": [{"member": "Co(0001)", "note": "CCHCHC* changes the cell's moment by -4.0 μB in rev-vdW-DF2, but by -1.8 in r²SCAN+rVV10, so their magnetic states may differ. CCHCC* changes the cell's moment by -3.0 μB in rev-vdW-DF2, but by -1.0 in r²SCAN+rVV10, so their magnetic states may differ. The top changes the cell's moment by -3.4 μB in rev-vdW-DF2, but by -1.1 in r²SCAN+rVV10, so their magnetic states may differ.", "rev-vdW-DF2": 1.83, "r²SCAN+rVV10": 1.61, "optB88-vdW": 1.88, "RPBE": 1.88}, {"member": "Mo(110)", "rev-vdW-DF2": 2.22, "r²SCAN+rVV10": 2.37, "optB88-vdW": 2.34, "RPBE": 2.34}, {"member": "Rh(211)", "rev-vdW-DF2": 1.62, "r²SCAN+rVV10": 1.67, "optB88-vdW": 1.53, "RPBE": 1.53}, {"member": "W(110)", "rev-vdW-DF2": 2.35, "r²SCAN+rVV10": 2.5, "optB88-vdW": 2.43, "RPBE": 2.44}], "agreement": {"margin": 0.05, "all methods but RPBE": {"on_each_member's_sign": {"agree": 4, "disagree": 0}, "on_each_pair's_order": {"agree": 5, "disagree": 1}}, "all methods": {"on_each_member's_sign": {"agree": 4, "disagree": 0}, "on_each_pair's_order": {"agree": 5, "disagree": 1}}, "r²SCAN+rVV10 against rev-vdW-DF2": {"on_each_member's_sign": {"agree": 4, "disagree": 0}, "on_each_pair's_order": {"agree": 5, "disagree": 1}, "mean_difference": 0.0325, "mean_absolute_difference_as_percent_of_the_mean_size": 7.1, "mean_absolute_difference_in_changes_between_members_as_percent_of_their_mean_size": 46.9}, "optB88-vdW against rev-vdW-DF2": {"on_each_member's_sign": {"agree": 4, "disagree": 0}, "on_each_pair's_order": {"agree": 6, "disagree": 0}, "mean_difference": 0.04, "mean_absolute_difference_as_percent_of_the_mean_size": 4.2, "mean_absolute_difference_in_changes_between_members_as_percent_of_their_mean_size": 25.6}, "RPBE against rev-vdW-DF2": {"on_each_member's_sign": {"agree": 4, "disagree": 0}, "on_each_pair's_order": {"agree": 6, "disagree": 0}, "mean_difference": 0.0425, "mean_absolute_difference_as_percent_of_the_mean_size": 4.4, "mean_absolute_difference_in_changes_between_members_as_percent_of_their_mean_size": 26.0}}}]}